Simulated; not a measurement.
{"formula": "Zr3Rh4", "space_group": "R-3", "property": "electric field gradients and quadrupole couplings", "method": {"name": "r²SCAN", "program": "dft", "known_error": "In our tests on 74 crystals, 83 quadrupole couplings of various elements lay typically 10% from the measured ones, and within 25% four times in five, though small ones can be far off."}, "notes": ["The gradients are for atoms at rest. Vzz is the tensor's principal value of largest size. A coupling is the size of eQVzz/h, for the isotope's tabulated quadrupole moment Q (Stone, IAEA, INDC(NDS)-0833, 2021). A site's number counts its element's sites in the structure's order."], "caution": "Some of these results are doubtful; see the notes after them.", "structure": {"cell": {"a": 12.176, "c": 5.569}, "sites": [["Zr", "18f", 0.038, 0.2153, 0.2273], ["Rh", "3a", 0, 0, 0], ["Rh", "3b", 0, 0, 0.5], ["Rh", "18f", 0.0432, 0.2522, 0.716]], "relaxed_in": "r²SCAN", "starting_structure": "a calculated one from the Materials Cloud three-dimensional crystals database, as copied in the data set Massive Atomic Diversity"}, "values": {"sites": {"Zr": {"Vzz_1e21_V_per_m2": -3.85, "asymmetry": 0.58, "Vzz_axis": "at 31° to its shortest bond (to Rh)", "isotope": "91Zr", "quadrupole_coupling_size_MHz": 16.4, "highest_NQR_line_MHz": 4.65}, "Rh1": {"Vzz_1e21_V_per_m2": -11.4, "asymmetry": 0.0}, "Rh2": {"Vzz_1e21_V_per_m2": -9.76, "asymmetry": 0.0}, "Rh3": {"Vzz_1e21_V_per_m2": 3.91, "asymmetry": 0.88}}}, "ground_state": {"method": "r²SCAN", "program": "dft", "energy_above_hull_meV_per_atom": 0, "magnetic_order": "none"}, "notes_on_the_results": {"notes": ["At Rh1, Rh2 and Rh3, a coarser mesh of k-points may change the gradient by up to a quarter, or by 0.04 × 10²¹ V/m² where it is small.", "Where the asymmetry is near 1, Vzz's sign and axis say little."]}, "run_times": {"this_property": ["r²SCAN single point with electric field gradients, 2 runs (14 atoms): 14 s (490 k-points) and 18 s (972 k-points) on 16 vCPUs."]}}